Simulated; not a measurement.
{"series": "Core levels after adsorption of GaEt3 on monoclinic ZrO₂(-111)", "what_changes": "how the surface is ended", "about": "These values are gathered from the members' own records, and the series may have further members that aren't given here. A pair of members is compared in the methods that have both. The methods disagree on it if two put it in opposite orders, each by more than any stated margin, and it's otherwise too close to tell if one is within that margin. Signs are counted likewise. A percentage is null where the mean size is within the margin. Agreement between methods doesn't show that they're right.", "quantities": [{"quantity": "Ga 2p3/2 binding energy from the clean face's vacuum level, in eV", "methods_and_checks": ["Plane-wave PAW DFT in VASP 6.6.1, as the difference of total energies with and without a core hole, corrected on a surface for the hole's periodic images. Each functional takes the same structure, which r²SCAN+rVV10 in our DFT code relaxed, mostly from a learned potential's proposal. Each element's binding energies are tied to one measured line, so the functionals' agreement on their size shows little, and it's their changes between members that test them. The runs have a frozen core, and on our test molecules r²SCAN's 2p shifts of Al, Si, P and S were on average 6 to 7% larger than all-electron PySCF's, by up to 0.6 eV, and some metals' were off by as large a share or more. A small shift whose initial- and final-state parts nearly cancel can be off by a larger one. A member with unlike atoms of an element gives the sort that its note names. Unless the quantity names an element, that atom can be of another element from one member to the next, as the one that binds comes first. Outside metals each face has its own zero, its vacuum level, so a change of binding energy between faces includes that of their potentials, and spectra wouldn't show it as it stands. Members can differ in their site and coverage, and their own records have the known errors."], "members": [{"member": "bare monoclinic ZrO₂(-111)", "note": "2p3/2 of Ga in GaEt3, bonded to 3 C, and to O of the surface; its sort is unchecked against measurements", "r²SCAN": 1120.91, "HSE06": 1120.91, "PBEsol": 1120.83}, {"member": "hydroxylated monoclinic ZrO₂(-111), with 4.5 bridging OH per nm²", "note": "2p3/2 of Ga in GaEt3, bonded to 3 C, and to O of the surface; its sort is unchecked against measurements", "r²SCAN": 1120.61, "HSE06": 1120.61, "PBEsol": 1120.51}], "agreement": {"margin": 0.1, "all methods": {"on_each_member's_sign": {"agree": 2, "disagree": 0}, "on_each_pair's_order": {"agree": 1, "disagree": 0}}, "HSE06 against r²SCAN": {"on_each_member's_sign": {"agree": 2, "disagree": 0}, "on_each_pair's_order": {"agree": 1, "disagree": 0}, "mean_difference": 0.0, "mean_absolute_difference_as_percent_of_the_mean_size": 0.0, "mean_absolute_difference_in_changes_between_members_as_percent_of_their_mean_size": 0.0}, "PBEsol against r²SCAN": {"on_each_member's_sign": {"agree": 2, "disagree": 0}, "on_each_pair's_order": {"agree": 1, "disagree": 0}, "mean_difference": -0.09, "mean_absolute_difference_as_percent_of_the_mean_size": 0.0, "mean_absolute_difference_in_changes_between_members_as_percent_of_their_mean_size": 6.7}}}, {"quantity": "shift from free GaEt3's Ga bonded to 3 C, in eV", "methods_and_checks": ["Plane-wave PAW DFT in VASP 6.6.1, as the difference of total energies with and without a core hole, corrected on a surface for the hole's periodic images. Each functional takes the same structure, which r²SCAN+rVV10 in our DFT code relaxed, mostly from a learned potential's proposal. Each element's binding energies are tied to one measured line, so the functionals' agreement on their size shows little, and it's their changes between members that test them. The runs have a frozen core, and on our test molecules r²SCAN's 2p shifts of Al, Si, P and S were on average 6 to 7% larger than all-electron PySCF's, by up to 0.6 eV, and some metals' were off by as large a share or more. A small shift whose initial- and final-state parts nearly cancel can be off by a larger one. A member with unlike atoms of an element gives the sort that its note names. Unless the quantity names an element, that atom can be of another element from one member to the next, as the one that binds comes first. Outside metals each face has its own zero, its vacuum level, so a change of binding energy between faces includes that of their potentials, and spectra wouldn't show it as it stands. Members can differ in their site and coverage, and their own records have the known errors."], "members": [{"member": "bare monoclinic ZrO₂(-111)", "note": "2p3/2 of Ga in GaEt3, bonded to 3 C, and to O of the surface; counted from free GaEt3's Ga bonded to 3 C; its sort is unchecked against measurements", "r²SCAN": -1.85, "HSE06": -1.86, "PBEsol": -1.84}, {"member": "hydroxylated monoclinic ZrO₂(-111), with 4.5 bridging OH per nm²", "note": "2p3/2 of Ga in GaEt3, bonded to 3 C, and to O of the surface; counted from free GaEt3's Ga bonded to 3 C; its sort is unchecked against measurements", "r²SCAN": -2.15, "HSE06": -2.16, "PBEsol": -2.15}], "agreement": {"margin": 0.1, "all methods": {"on_each_member's_sign": {"agree": 2, "disagree": 0}, "on_each_pair's_order": {"agree": 1, "disagree": 0}}, "HSE06 against r²SCAN": {"on_each_member's_sign": {"agree": 2, "disagree": 0}, "on_each_pair's_order": {"agree": 1, "disagree": 0}, "mean_difference": -0.01, "mean_absolute_difference_as_percent_of_the_mean_size": 0.5, "mean_absolute_difference_in_changes_between_members_as_percent_of_their_mean_size": 0.0}, "PBEsol against r²SCAN": {"on_each_member's_sign": {"agree": 2, "disagree": 0}, "on_each_pair's_order": {"agree": 1, "disagree": 0}, "mean_difference": 0.005, "mean_absolute_difference_as_percent_of_the_mean_size": 0.3, "mean_absolute_difference_in_changes_between_members_as_percent_of_their_mean_size": 3.3}}}, {"quantity": "C 1s binding energy from the clean face's vacuum level, in eV", "methods_and_checks": ["Plane-wave PAW DFT in VASP 6.6.1, as the difference of total energies with and without a core hole, corrected on a surface for the hole's periodic images. Each functional takes the same structure, which r²SCAN+rVV10 in our DFT code relaxed, mostly from a learned potential's proposal. Each element's binding energies are tied to one measured line, so the functionals' agreement on their size shows little, and it's their changes between members that test them. The runs have a frozen core, and on our test molecules r²SCAN's 2p shifts of Al, Si, P and S were on average 6 to 7% larger than all-electron PySCF's, by up to 0.6 eV, and some metals' were off by as large a share or more. A small shift whose initial- and final-state parts nearly cancel can be off by a larger one. A member with unlike atoms of an element gives the sort that its note names. Unless the quantity names an element, that atom can be of another element from one member to the next, as the one that binds comes first. Outside metals each face has its own zero, its vacuum level, so a change of binding energy between faces includes that of their potentials, and spectra wouldn't show it as it stands. Members can differ in their site and coverage, and their own records have the known errors."], "members": [{"member": "bare monoclinic ZrO₂(-111)", "note": "1s of C in GaEt3, bonded to 2 H, C and Ga, and to Zr of the surface; its sort is unchecked against measurements", "r²SCAN": 288.58, "HSE06": 288.63, "PBEsol": 288.7}, {"member": "hydroxylated monoclinic ZrO₂(-111), with 4.5 bridging OH per nm²", "note": "1s of C in GaEt3, bonded to 2 H, C and Ga; the mean of 2 at 288.01 and 1 at 288.34 in r²SCAN; its sort is unchecked against measurements", "r²SCAN": 288.12, "HSE06": 288.14, "PBEsol": 288.23}], "agreement": {"margin": 0.1, "all methods": {"on_each_member's_sign": {"agree": 2, "disagree": 0}, "on_each_pair's_order": {"agree": 1, "disagree": 0}}, "HSE06 against r²SCAN": {"on_each_member's_sign": {"agree": 2, "disagree": 0}, "on_each_pair's_order": {"agree": 1, "disagree": 0}, "mean_difference": 0.035, "mean_absolute_difference_as_percent_of_the_mean_size": 0.0, "mean_absolute_difference_in_changes_between_members_as_percent_of_their_mean_size": 6.5}, "PBEsol against r²SCAN": {"on_each_member's_sign": {"agree": 2, "disagree": 0}, "on_each_pair's_order": {"agree": 1, "disagree": 0}, "mean_difference": 0.115, "mean_absolute_difference_as_percent_of_the_mean_size": 0.0, "mean_absolute_difference_in_changes_between_members_as_percent_of_their_mean_size": 2.2}}}, {"quantity": "shift from free GaEt3's C bonded to 2 H, C and Ga, in eV", "methods_and_checks": ["Plane-wave PAW DFT in VASP 6.6.1, as the difference of total energies with and without a core hole, corrected on a surface for the hole's periodic images. Each functional takes the same structure, which r²SCAN+rVV10 in our DFT code relaxed, mostly from a learned potential's proposal. Each element's binding energies are tied to one measured line, so the functionals' agreement on their size shows little, and it's their changes between members that test them. The runs have a frozen core, and on our test molecules r²SCAN's 2p shifts of Al, Si, P and S were on average 6 to 7% larger than all-electron PySCF's, by up to 0.6 eV, and some metals' were off by as large a share or more. A small shift whose initial- and final-state parts nearly cancel can be off by a larger one. A member with unlike atoms of an element gives the sort that its note names. Unless the quantity names an element, that atom can be of another element from one member to the next, as the one that binds comes first. Outside metals each face has its own zero, its vacuum level, so a change of binding energy between faces includes that of their potentials, and spectra wouldn't show it as it stands. Members can differ in their site and coverage, and their own records have the known errors."], "members": [{"member": "bare monoclinic ZrO₂(-111)", "note": "1s of C in GaEt3, bonded to 2 H, C and Ga, and to Zr of the surface; counted from free GaEt3's C bonded to 2 H, C and Ga; its sort is unchecked against measurements", "r²SCAN": -0.91, "HSE06": -0.89, "PBEsol": -0.91}, {"member": "hydroxylated monoclinic ZrO₂(-111), with 4.5 bridging OH per nm²", "note": "1s of C in GaEt3, bonded to 2 H, C and Ga; the mean of 2 at -1.48 and 1 at -1.14 in r²SCAN; counted from free GaEt3's C bonded to 2 H, C and Ga; its sort is unchecked against measurements", "r²SCAN": -1.36, "HSE06": -1.37, "PBEsol": -1.37}], "agreement": {"margin": 0.1, "all methods": {"on_each_member's_sign": {"agree": 2, "disagree": 0}, "on_each_pair's_order": {"agree": 1, "disagree": 0}}, "HSE06 against r²SCAN": {"on_each_member's_sign": {"agree": 2, "disagree": 0}, "on_each_pair's_order": {"agree": 1, "disagree": 0}, "mean_difference": 0.005, "mean_absolute_difference_as_percent_of_the_mean_size": 1.3, "mean_absolute_difference_in_changes_between_members_as_percent_of_their_mean_size": 6.7}, "PBEsol against r²SCAN": {"on_each_member's_sign": {"agree": 2, "disagree": 0}, "on_each_pair's_order": {"agree": 1, "disagree": 0}, "mean_difference": -0.005, "mean_absolute_difference_as_percent_of_the_mean_size": 0.4, "mean_absolute_difference_in_changes_between_members_as_percent_of_their_mean_size": 2.2}}}, {"quantity": "shift from free GaEt3's C bonded to 3 H and C, in eV", "methods_and_checks": ["Plane-wave PAW DFT in VASP 6.6.1, as the difference of total energies with and without a core hole, corrected on a surface for the hole's periodic images. Each functional takes the same structure, which r²SCAN+rVV10 in our DFT code relaxed, mostly from a learned potential's proposal. Each element's binding energies are tied to one measured line, so the functionals' agreement on their size shows little, and it's their changes between members that test them. The runs have a frozen core, and on our test molecules r²SCAN's 2p shifts of Al, Si, P and S were on average 6 to 7% larger than all-electron PySCF's, by up to 0.6 eV, and some metals' were off by as large a share or more. A small shift whose initial- and final-state parts nearly cancel can be off by a larger one. A member with unlike atoms of an element gives the sort that its note names. Unless the quantity names an element, that atom can be of another element from one member to the next, as the one that binds comes first. Outside metals each face has its own zero, its vacuum level, so a change of binding energy between faces includes that of their potentials, and spectra wouldn't show it as it stands. Members can differ in their site and coverage, and their own records have the known errors."], "members": [{"member": "bare monoclinic ZrO₂(-111)", "note": "1s of C in GaEt3, bonded to 3 H and C; the mean of 2 at -1.15 and 1 at -0.70 in r²SCAN; counted from free GaEt3's C bonded to 3 H and C; its sort is unchecked against measurements", "r²SCAN": -1.0, "HSE06": -1.0, "PBEsol": -1.03}, {"member": "hydroxylated monoclinic ZrO₂(-111), with 4.5 bridging OH per nm²", "note": "1s of C in GaEt3, bonded to 3 H and C; the mean of 2 at -1.28 and 1 at -0.94 in r²SCAN; counted from free GaEt3's C bonded to 3 H and C; its sort is unchecked against measurements", "r²SCAN": -1.17, "HSE06": -1.17, "PBEsol": -1.19}], "agreement": {"margin": 0.1, "all methods": {"on_each_member's_sign": {"agree": 2, "disagree": 0}, "on_each_pair's_order": {"agree": 1, "disagree": 0}}, "HSE06 against r²SCAN": {"on_each_member's_sign": {"agree": 2, "disagree": 0}, "on_each_pair's_order": {"agree": 1, "disagree": 0}, "mean_difference": 0.0, "mean_absolute_difference_as_percent_of_the_mean_size": 0.0, "mean_absolute_difference_in_changes_between_members_as_percent_of_their_mean_size": 0.0}, "PBEsol against r²SCAN": {"on_each_member's_sign": {"agree": 2, "disagree": 0}, "on_each_pair's_order": {"agree": 1, "disagree": 0}, "mean_difference": -0.025, "mean_absolute_difference_as_percent_of_the_mean_size": 2.3, "mean_absolute_difference_in_changes_between_members_as_percent_of_their_mean_size": 5.9}}}, {"quantity": "shift from the substrate's own line, of a surface atom that the species has changed, in eV", "methods_and_checks": ["Plane-wave PAW DFT in VASP 6.6.1, as the difference of total energies with and without a core hole, corrected on a surface for the hole's periodic images. Each functional takes the same structure, which r²SCAN+rVV10 in our DFT code relaxed, mostly from a learned potential's proposal. Each element's binding energies are tied to one measured line, so the functionals' agreement on their size shows little, and it's their changes between members that test them. The runs have a frozen core, and on our test molecules r²SCAN's 2p shifts of Al, Si, P and S were on average 6 to 7% larger than all-electron PySCF's, by up to 0.6 eV, and some metals' were off by as large a share or more. A small shift whose initial- and final-state parts nearly cancel can be off by a larger one. A member with unlike atoms of an element gives the sort that its note names. Unless the quantity names an element, that atom can be of another element from one member to the next, as the one that binds comes first. Outside metals each face has its own zero, its vacuum level, so a change of binding energy between faces includes that of their potentials, and spectra wouldn't show it as it stands. Members can differ in their site and coverage, and their own records have the known errors."], "members": [{"member": "bare monoclinic ZrO₂(-111)", "note": "3d5/2 of surface Zr bonded to 6 O, and to C of the species; its sort is unchecked against measurements", "r²SCAN": 0.02, "HSE06": 0.06, "PBEsol": -0.02}, {"member": "hydroxylated monoclinic ZrO₂(-111), with 4.5 bridging OH per nm²", "note": "1s of surface O bonded to H and Zr, and to Ga of the species; its sort is unchecked against measurements", "r²SCAN": 1.33, "HSE06": 1.32, "PBEsol": 1.2}], "agreement": {"margin": 0.1, "all methods": {"on_each_member's_sign": {"agree": 1, "disagree": 0, "too_close_to_tell": 1}, "on_each_pair's_order": {"agree": 1, "disagree": 0}}, "HSE06 against r²SCAN": {"on_each_member's_sign": {"agree": 1, "disagree": 0, "too_close_to_tell": 1}, "on_each_pair's_order": {"agree": 1, "disagree": 0}, "mean_difference": 0.015, "mean_absolute_difference_as_percent_of_the_mean_size": 3.7, "mean_absolute_difference_in_changes_between_members_as_percent_of_their_mean_size": 3.8}, "PBEsol against r²SCAN": {"on_each_member's_sign": {"agree": 1, "disagree": 0, "too_close_to_tell": 1}, "on_each_pair's_order": {"agree": 1, "disagree": 0}, "mean_difference": -0.085, "mean_absolute_difference_as_percent_of_the_mean_size": 12.6, "mean_absolute_difference_in_changes_between_members_as_percent_of_their_mean_size": 6.9}}}]}